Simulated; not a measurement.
{"formula": "La2NiAuC", "space_group": "P4/mmm", "property": "relaxed structure and formation energy", "method": {"name": "r²SCAN", "program": "dft", "known_error": "On alloys and other crystals with few anions or none in our tests, it missed measured formation enthalpies by 0.05 eV per atom and volumes by 1.5% on average. Its competing phases and elements may have used any of our builds. Put on one zero, their energies agreed within 0.13 meV per atom in nine of ten, but about one magnetic run in fifty ended in another state."}, "notes": ["A learned potential took the relaxation's first steps, and DFT finished it. No distortion of lower symmetry was looked for, except any that an order of spins or orbitals brings, so the crystal may be unstable against one.", "The values with spin–orbit coupling rest on a further run, with no atom moved. All the others leave it out.", "The hull is built from a list of measured and predicted phases of these elements, in the same method. Most of those were relaxed by a learned potential and then loosely by DFT, which in a few left the potential's cell as it was.", "In our tests the cohesive energies of 22 transition metals missed by 0.4 eV per atom on average, and a compound carries its elements' errors in proportion.", "The states at the Fermi level are averaged over about 0.1 eV.", "Our list of phases has no other structure of this formula, so none was compared."], "values": {"formation_energy_eV_per_atom": -0.513, "energy_above_hull_meV_per_atom": 38, "cohesive_energy_eV_per_atom": 5.22, "band_gap_eV": 0.0, "states_at_fermi_level_per_eV_per_atom": 0.78, "unenhanced_sommerfeld_coefficient_mJ_per_K2_per_mol_of_atoms": 1.84, "density_g_per_cm3": 8.56, "volume_Å3_per_atom": 21.16, "magnetic_order": "none", "formation_energy_with_spin_orbit_eV_per_atom": -0.517, "band_gap_with_spin_orbit_eV": 0.0, "states_at_fermi_level_with_spin_orbit_per_eV_per_atom": 0.79, "dimensions_of_bonding": 3, "is_polar": false, "nearest_neighbours_Å": {"Ni–C": 1.83, "La–C": 2.69, "La–Au": 3.25}, "neighbours": {"La": "2 C at 2.69 Å (180° apart), 4 Ni at 3.25 Å, 4 Au at 3.25 Å and 6 La (2 at 3.65 and 4 at 3.81 Å)", "Ni": "2 C at 1.83 Å (180° apart) and 8 La at 3.25 Å", "Au": "8 La at 3.25 Å", "C": "2 Ni at 1.83 Å (180° apart) and 4 La at 2.69 Å [CNi₂La₄ octahedron]"}, "shortest_distances_of_other_pairs_Å": {"Ni–Ni": 3.65, "Au–Au": 3.65, "Ni–Au": 3.81}, "lowest_mixture_of_other_formulas": [{"formula": "La2NiAu", "space_group": "Pnma", "share_of_atoms": 0.4, "formation_energy_eV_per_atom": -0.585, "structure_is_by_analogy": true}, {"formula": "LaNiC2", "space_group": "Amm2", "share_of_atoms": 0.4, "formation_energy_eV_per_atom": -0.342, "structure_is_from": "the Materials Project"}, {"formula": "LaAu", "space_group": "Cmcm", "share_of_atoms": 0.2, "formation_energy_eV_per_atom": -0.9, "structure_is_from": "the Materials Project"}], "energy_above_that_mixture_meV_per_atom": 38}, "structure": {"cell": {"a": 5.382, "c": 3.652}, "sites": [["La", "2e", 0, 0.5, 0.5], ["Ni", "1a", 0, 0, 0], ["Au", "1c", 0.5, 0.5, 0], ["C", "1b", 0, 0, 0.5]], "relaxed_in": "r²SCAN", "before_relaxation": {"source": "a calculated one from the Alexandria database", "space_group": "P4/mmm", "cell": {"a": 5.369, "c": 3.696}, "sites": [["La", "2e", 0, 0.5, 0.5], ["Ni", "1a", 0, 0, 0], ["Au", "1c", 0.5, 0.5, 0], ["C", "1b", 0, 0, 0.5]]}}, "notes_on_the_results": {"notes": ["The formation energy is relative to double hcp La, ferromagnetic fcc Ni, fcc Au and graphite.", "No lower state came from starting with parallel or opposed spins."]}, "run_times": {"relaxation_and_ground_state": ["The learned potential PET-OMat, first guess at the structure, which DFT may not use (5 atoms): 11 s on 4 vCPUs (AMD EPYC).", "r²SCAN single point, 12 runs: from 6 s (5 atoms, 320 k-points, light settings) to 30 s (10 atoms, 160 k-points, spin-polarised, light settings) on 4 vCPUs, summing to 2.9 min.", "r²SCAN relaxation, 2 runs (5 atoms, 4 steps): 23 s (350 k-points) and 32 s (882 k-points) on 4 vCPUs.", "r²SCAN single point with band energies (5 atoms, 400 k-points, bands at 213 k-points): 14 s on 4 vCPUs (Intel Xeon).", "r²SCAN single point with density of states (5 atoms, 250 k-points, 2,000-point k-mesh for the density of states): 18 s on 4 vCPUs (Intel Xeon).", "r²SCAN+SOC single point with density of states (5 atoms, 250 k-points, 2,000-point k-mesh for the density of states): 14 s on 16 vCPUs (AMD EPYC).", "Together these used 22 vCPU-minutes."]}}